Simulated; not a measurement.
{"reaction": "[WO₃(C₂H₄NO₂)(OH)]²⁻ + C₂H₅NO₂ ⇌ [WO₃(C₂H₄NO₂)₂]²⁻ + H₂O", "what": "Exchange of hydroxide, oxide or water for C₂H₅NO₂, to give W(VI) with 2 × glycinate, at a net charge of −2", "ligand": {"name": "glycinate", "as_a_neutral_molecule": "C₂H₅NO₂", "SMILES_without_its_movable_protons,_and_with_its_donors_numbered": "[NH2:1]CC([O-:2])=[O:3]"}, "about": "An equilibrium in water at 25 °C and infinite dilution, of the sort that decides what wet etches, cleans and polishes dissolve and keep in solution. A complex here has one central atom, and is given in its lowest form found, with whatever number of bound waters that has. Ions and ligands are crossed to fill series, so many of these species would really precipitate, polymerise or react further, or form too slowly to be seen, and none of that is considered.", "series": ["Exchange of hydroxide, oxide or water for C₂H₅NO₂, to give M(VI) with 2 × glycinate, at a net charge of −2", "Exchange of hydroxide, oxide or water for L, with a charge of 0, to give W(VI) with 2 × L, at a net charge of −2", "Exchange of hydroxide, oxide or water for C₂H₅NO₂, to give W(VI) with n × glycinate, at a net charge of −2", "Exchange of hydroxide, oxide or water for C₂H₅NO₂, to give W(VI) with 2 × glycinate, at a net charge of q"], "method": {"solvent": "There are two models of the water, both inside a continuum. The fuller one gives each solute 12 explicit outer waters, beyond any that are bound to its centre. The other has no outer waters. The continuum has no hydrogen bonds, and hydrates small or highly charged ions too weakly, so without outer waters a reaction that neutralises charge is often too favourable by many powers of ten.", "structures": "The learned potential OrbMol-v2, with a cheap continuum and corrections from DFT, searched the number of bound waters, the donors, the protons' places, the shape and the conformation. The lowest forms were then relaxed in B3LYP-D4 by PySCF, in C-PCM water with SMD's radii, with def2-SVP on H to F, def2-TZVP on heavier atoms (less the main groups' f functions), and diffuse functions on N, chalcogens and halogens. They were ranked by their free energy in ωB97M-V, the main method, less 8 kJ/mol for each bound water, which is our estimate of its gain from outer waters. The lowest was given outer waters, as were any close second and any likely form with one or two more bound waters, which may last only among outer ones. The lowest of those was then taken, by that method and the potential's vibrations, or by DFT's own where those were in doubt. It's used in every method. The model with no outer waters uses the form from which that cluster was begun, which needn't be its own lowest. Except under its clusters, a species is described below as it is with no outer waters.", "outer_waters": "The learned potential searched about 250 arrangements of the outer waters on that form, and B3LYP-D4 relaxed the whole of the likeliest cluster in which the solute keeps its protons and ligands. Its vibrations are from one-sided differences of DFT's forces, less the potential's estimate of their anharmonic error. A solute X has the chemical potential of X(H₂O)₁₂, less that of (H₂O)₁₂ at a twelfth of the liquid's concentration. One minimum so stands for the liquid's many arrangements. Bound waters may come off as it relaxes, which leaves more than 12 outer ones, and those further ones are subtracted at water's own chemical potential. The solute's conformation isn't searched again among the waters, so it may keep an inner hydrogen bond that they would really open. A free ligand, or an ion with only water's ligands, usually has the mean of two or three independent searches. Any CCSD(T) value with outer waters is ωB97M-V's, plus what CCSD(T) changes in the reaction without them, in which each proton is for this counted as H₃O⁺ less H₂O. There is none if a species has another form among the waters.", "free_energies": "All methods share the terms for nuclear motion: a rigid rotor with B3LYP-D4's unscaled harmonic vibrations, from differences of its forces, with Grimme's free-rotor entropy for modes under about 100 cm⁻¹. Small imaginary wavenumbers, which waters' nearly free turns often give, count as real. The terms include the spin's multiplicity and the symmetry number, which for a complex and its clusters is that of its donors on the nearest ideal polyhedron, halved if it's chiral and its ligand isn't. A linear complex has the whole molecule's, if that is larger. Other forms, conformers and orbital degeneracy aren't counted. Solutes are at 1 mol/L, and water is the pure liquid.", "stand_ins": "So it searched again, with a closed-shell element standing in for the centre, for the forms and outer waters of [WO₃(C₂H₄NO₂)(OH)]²⁻, and for the forms and outer waters of [WO₃(C₂H₄NO₂)₂]²⁻. DFT relaxed both results with the real element, and the second was taken if it was clearly lower or a new form.", "energies": "Final energies are single points by PySCF, in the def2-TZVPD basis with density fitting, in SMD's continuum of water at 25 °C, with SMD18's radii for Br and I and at least 2 Å for each metal. Elements past Kr have def2's scalar-relativistic core potentials, and there is no other relativity, no spin–orbit coupling and no counterpoise correction. The second continuum is C-PCM, with 1.2 times the van der Waals radii (1.32 Å for H, and at least 2.4 Å for metals) and no surface tensions. The values in a vacuum are on the same structures. There most ions with two or more negative charges don't bind their last electrons, which only the basis holds in. CCSD(T) is a composite estimate of its basis limit in a vacuum, with ωB97M-V's solvation energy added: Hartree–Fock in quadruple zeta, MP2's correlation extrapolated from triple and quadruple zeta (both by PySCF), and Psi4's DLPNO-CCSD(T) less its local MP2 in triple zeta, with its normal cut-offs, but for a tight one on pairs and looser ones on triples. The bases are jun-cc-pV(n+d)Z for H, B to F and Al to Cl, cc-pwCVnZ for the d block, and aug-cc-pwCVnZ less its highest diffuse shell for the heavier p block, with core potentials from Cu on. The d block's outer cores and the heavier p block's d shells are correlated, and other cores are frozen. On 14 small reactions of ours, the local approximation was 0.014 eV (0.6% of their mean size) from canonical CCSD(T) on average, and at most 0.04 eV (3%), and bound every complex a little too weakly. The local approximation can err more for a metal's oxo ions than for other species. On seven such reactions it was within 0.04 eV of canonical CCSD(T) for four, and off by 1.0, 2.2 and 2.3 powers of ten for the rest, the last being for HMnO₄'s pKa with no outer waters, which it puts at −2.0 against the canonical −4.3 (about 50% off).", "water": "With outer waters, a water molecule's chemical potential is the step from (H₂O)₁₂ to (H₂O)₁₃, by the means of about 16 searches of each. Without them, it's that of one molecule in the continuum, at 55.34 mol/L.", "properties": "Charges, spins and Wiberg's bond orders are of ωB97M-V's orbitals in SMD, in intrinsic atomic orbitals that are built on the free atoms' Hartree–Fock orbitals. The frontier levels are that calculation's too, where the lowest empty one is often a diffuse state, and the dipole is about the centre of mass.", "tests": "Of 464 species that were searched again with twice the starts, 13 came out over 14 kJ/mol lower with outer waters, which is 2.5 powers of ten in a constant, and 13 as much higher. The largest fall was 25 kJ/mol. Of 925 searches of outer waters on ions that had several, 1 ended over 25 kJ/mol above their middle one, or the lower of two. Such a stray is left out, but wouldn't be noticed in a complex with a ligand, which nearly always has only one. In 189 reactions with no outer waters, ωB97M-V/def2-QZVPPD was 2.9 kJ/mol from the main method on average (4.2% of their free energies' mean size). In 189 reactions with no outer waters, ωB97M-V by Psi4 was 0.9 kJ/mol from the main method on average (1.3% of their free energies' mean size).", "runs": "The runs below include those on rival forms, whose warnings needn't apply to the forms that are used."}, "results": [{"model": "with 12 outer waters", "equation": "[WO₃(C₂H₄NO₂)(OH)]²⁻ + C₂H₅NO₂ ⇌ [WO₃(C₂H₄NO₂)₂]²⁻ + H₂O", "known_error": "We found too few measured constants of this sort to check it. As a rough guide, this is the check of our binding constants. Against 553 binding constants that were measured, or follow from measured constants, ωB97M-V's values with 12 outer waters were 2.5 powers of ten off on average (50% of their mean size), with a mean error of +1.8.", "scatter": "Independent searches of one solute's outer waters scatter by about 6 kJ/mol, which here is a standard deviation of about 1.5 in the value.", "log₁₀ K of exchange": {"ωB97M-V": -0.1, "PBE0-D3(BJ)": -0.7, "r²SCAN-D4": -2.4, "CCSD(T)": 0.7}, "agreement": "The 4 methods differ in sign, and span 3.1. They share the structures and the model of the water, whose errors aren't in that spread."}, {"model": "with no outer waters", "equation": "[WO₃(C₂H₄NO₂)(OH)]²⁻ + C₂H₅NO₂ ⇌ [WO₃(C₂H₄NO₂)₂]²⁻ + H₂O", "known_error": "We found too few measured constants of this sort to check it. As a rough guide, this is the check of our binding constants. Against 553 binding constants that were measured, or follow from measured constants, ωB97M-V's values with no outer waters were 9.3 powers of ten off on average (185% of their mean size), with a mean error of +9.3.", "log₁₀ K of exchange": {"ωB97M-V": 3.2, "PBE0-D3(BJ)": 3.5, "r²SCAN-D4": 2.3, "LC-ωPBE-D3(BJ)": 3.5, "CCSD(T)": 4.0}, "agreement": "The 5 methods agree in sign, and span 1.7, or 53% of ωB97M-V's value. They share the structures and the model of the water, whose errors aren't in that spread.", "in_another_continuum": {"ωB97M-V in C-PCM": 6.5}}], "free_energy's_parts_kJ_per_mol": {"ωB97M-V energy in a vacuum": -295.2, "ωB97M-V SMD solvation": 256.6, "B3LYP-D4 nuclear motion, with spin and symmetry": 20.3, "total with no outer waters": -18.3, "ωB97M-V change to the model with outer waters": 18.8, "total with 12 outer waters": 0.5}, "species": [{"species": "[WO₃(C₂H₄NO₂)(OH)]²⁻", "spin": "singlet", "coordination_number": 6, "shape": "distorted octahedral", "opposite_each_other": ["O and OH", "O and amine N of C₂H₄NO₂", "O and carboxyl O of C₂H₄NO₂"], "bonds_to_the_centre": [{"donor": "carboxyl O of C₂H₄NO₂", "B3LYP-D4_lengths_Å": [2.256], "ωB97M-V_bond_orders": [0.28]}, {"donor": "amine N of C₂H₄NO₂", "B3LYP-D4_lengths_Å": [2.388], "ωB97M-V_bond_orders": [0.26]}, {"donor": "O", "B3LYP-D4_lengths_Å": [1.776, 1.784, 1.795], "ωB97M-V_bond_orders": [1.44, 1.41, 1.36]}, {"donor": "OH", "B3LYP-D4_lengths_Å": [2.075], "ωB97M-V_bond_orders": [0.51]}], "ωB97M-V_charges_e": {"W": 1.97, "C₂H₄NO₂": -0.61, "O, on average": -0.91, "OH": -0.62}, "most_positive_proton": {"on": "O", "ωB97M-V_charge_e": 0.372, "B3LYP-D4_bond_length_Å": 0.967}, "ωB97M-V_levels_eV": {"highest filled": -9.418, "lowest empty": 1.056}, "ωB97M-V_dipole_D": 10.36, "ωB97M-V_SMD_solvation_energy_kJ_per_mol": -913.7, "CCSD_T1_diagnostic": 0.0215, "B3LYP-D4_zero_point_energy_kJ_per_mol": 240.7, "symmetry_number": 0.5, "searched": {"relaxations by the learned potential": 880, "constitutions ranked by DFT": 97, "forms that DFT began to relax": 35}, "other_forms": [{"form": "[WO₃(C₂H₄NO₂)(OH)]²⁻", "spin": "singlet", "shape": "trigonal bipyramidal", "donors": {"amine N of C₂H₄NO₂": 1, "O": 3, "OH": 1}, "free_energy_above_it_with_no_outer_waters_kJ_per_mol": {"ωB97M-V": 8.0, "PBE0-D3(BJ)": -0.1, "r²SCAN-D4": 4.6, "LC-ωPBE-D3(BJ)": 8.1}}, {"form": "[WO₂(C₂H₄NO₂)(OH)₃]²⁻", "spin": "singlet", "shape": "octahedral", "donors": {"amine N of C₂H₄NO₂": 1, "OH": 3, "O": 2}, "free_energy_above_it_with_no_outer_waters_kJ_per_mol": {"ωB97M-V": 22.2, "PBE0-D3(BJ)": 22.9, "r²SCAN-D4": 20.6, "LC-ωPBE-D3(BJ)": 23.8}}], "forms_compared_with_outer_waters": {"about": "Each is from its own search, and as DFT left it. Their free energies are by ωB97M-V and the learned potential's vibrations, and are unsure by about 10 kJ/mol. ", "forms": [{"form": "[WO₃(C₂H₄NO₂)(OH)]²⁻", "spin": "singlet", "shape": "octahedral", "donors": {"amine N of C₂H₄NO₂": 1, "carboxyl O of C₂H₄NO₂": 1, "O": 3, "OH": 1}, "free_energy_kJ_per_mol": 0}, {"form": "[WO₂(C₂H₄NO₂)(OH)₃]²⁻", "spin": "singlet", "shape": "octahedral", "donors": {"amine N of C₂H₄NO₂": 1, "OH": 3, "O": 2}, "free_energy_kJ_per_mol": 26}, {"form": "[WO₃(C₂H₄NO₂)(OH)]²⁻", "spin": "singlet", "shape": "trigonal bipyramidal", "donors": {"amine N of C₂H₄NO₂": 1, "O": 3, "OH": 1}, "free_energy_kJ_per_mol": 50}]}, "its_clusters_with_outer_waters": [{"hydrogen_bonds_given_to_the_outer_waters": 2, "hydrogen_bonds_taken_from_them": 9, "ωB97M-V_charge_on_them_e": -0.56, "B3LYP-D4_bonds_to_the_centre_Å": {"carboxyl O of C₂H₄NO₂": [2.253], "amine N of C₂H₄NO₂": [2.352], "O": [1.78, 1.789, 1.805], "OH": [2.04]}, "ωB97M-V_chemical_potential_less_that_with_no_outer_waters_kJ_per_mol": -38.8}]}, {"species": "C₂H₅NO₂", "spin": "singlet", "the_ligands'_movable_protons_are_on": {"amine N": 1}, "most_positive_proton": {"on": "N", "ωB97M-V_charge_e": 0.39, "B3LYP-D4_bond_length_Å": 1.029}, "ωB97M-V_most_negative_donor's_charge_e": -0.76, "ωB97M-V_levels_eV": {"highest filled": -9.966, "lowest empty": 1.012}, "ωB97M-V_dipole_D": 15.44, "ωB97M-V_SMD_solvation_energy_kJ_per_mol": -195.6, "CCSD_T1_diagnostic": 0.016, "B3LYP-D4_zero_point_energy_kJ_per_mol": 213.5, "symmetry_number": 1, "searched": {"relaxations by the learned potential": 264, "constitutions ranked by DFT": 4, "forms that DFT began to relax": 11}, "its_clusters_with_outer_waters": [{"hydrogen_bonds_given_to_the_outer_waters": 3, "hydrogen_bonds_taken_from_them": 3, "ωB97M-V_charge_on_them_e": -0.06, "ωB97M-V_chemical_potential_less_that_with_no_outer_waters_kJ_per_mol": -8.4}, {"hydrogen_bonds_given_to_the_outer_waters": 2, "hydrogen_bonds_taken_from_them": 3, "ωB97M-V_charge_on_them_e": -0.11, "ωB97M-V_chemical_potential_less_that_with_no_outer_waters_kJ_per_mol": -5.4}, {"hydrogen_bonds_given_to_the_outer_waters": 3, "hydrogen_bonds_taken_from_them": 5, "ωB97M-V_charge_on_them_e": -0.12, "ωB97M-V_chemical_potential_less_that_with_no_outer_waters_kJ_per_mol": -6.4}]}, {"species": "[WO₃(C₂H₄NO₂)₂]²⁻", "spin": "singlet", "coordination_number": 6, "shape": "distorted octahedral", "opposite_each_other": ["O and amine N of C₂H₄NO₂", "O and amine N of C₂H₄NO₂", "O and carboxyl O of C₂H₄NO₂"], "bonds_to_the_centre": [{"donor": "carboxyl O of C₂H₄NO₂", "B3LYP-D4_lengths_Å": [2.186], "ωB97M-V_bond_orders": [0.33]}, {"donor": "amine N of C₂H₄NO₂", "B3LYP-D4_lengths_Å": [2.323, 2.397], "ωB97M-V_bond_orders": [0.3, 0.26]}, {"donor": "O", "B3LYP-D4_lengths_Å": [1.77, 1.775, 1.779], "ωB97M-V_bond_orders": [1.46, 1.46, 1.43]}], "ωB97M-V_charges_e": {"W": 1.94, "C₂H₄NO₂, on average": -0.66, "O, on average": -0.87}, "most_positive_proton": {"on": "N", "ωB97M-V_charge_e": 0.337, "B3LYP-D4_bond_length_Å": 1.021}, "ωB97M-V_levels_eV": {"highest filled": -9.655, "lowest empty": 0.99}, "ωB97M-V_dipole_D": 5.7, "ωB97M-V_SMD_solvation_energy_kJ_per_mol": -821.9, "CCSD_T1_diagnostic": 0.0203, "B3LYP-D4_zero_point_energy_kJ_per_mol": 392.9, "symmetry_number": 0.5, "searched": {"relaxations by the learned potential": 528, "constitutions ranked by DFT": 64, "forms that DFT began to relax": 16}, "other_forms": [{"form": "[WO₂(C₂H₄NO₂)₂(OH)₂]²⁻", "spin": "singlet", "shape": "octahedral", "donors": {"amine N of C₂H₄NO₂": 2, "O": 2, "OH": 2}, "free_energy_above_it_with_no_outer_waters_kJ_per_mol": {"ωB97M-V": 31.9, "PBE0-D3(BJ)": 30.3, "r²SCAN-D4": 27.3, "LC-ωPBE-D3(BJ)": 32.8}}], "B3LYP-D4_harmonic_wavenumbers_cm⁻¹": "41 53 69 77 102 141 154 173 179 200 235 258 274 293 320 327 332 357 442 506 538 571 577 590 678 714 721 803 811 901 908 931 958 980 1082 1089 1131 1141 1184 1190 1312 1330 1350 1366 1381 1418 1425 1458 1562 1586 1618 1652 3037 3071 3128 3133 3278 3478 3534 3544", "B3LYP-D4_atoms_Å": "W 0.000 0.000 0.000; N -2.290 -0.152 -0.361; C -2.958 -1.179 0.448; C -2.096 -1.592 1.636; O -0.888 -1.143 1.637; O -2.559 -2.330 2.515; H -2.423 -0.335 -1.357; H -2.680 0.788 -0.179; H -3.938 -0.842 0.818; H -3.127 -2.085 -0.154; N -0.900 1.596 1.545; C -0.906 3.020 1.173; C -2.049 3.389 0.221; O -1.954 4.500 -0.363; O -3.024 2.590 0.120; H -0.299 1.471 2.363; H -1.839 1.345 1.864; H -1.026 3.657 2.068; H 0.054 3.284 0.710; O 0.216 -1.486 -0.948; O 1.502 0.193 0.934; O 0.018 1.291 -1.211", "its_clusters_with_outer_waters": [{"hydrogen_bonds_given_to_the_outer_waters": 2, "hydrogen_bonds_taken_from_them": 9, "ωB97M-V_charge_on_them_e": -0.55, "B3LYP-D4_bonds_to_the_centre_Å": {"carboxyl O of C₂H₄NO₂": [2.153], "amine N of C₂H₄NO₂": [2.322, 2.364], "O": [1.777, 1.777, 1.78]}, "ωB97M-V_chemical_potential_less_that_with_no_outer_waters_kJ_per_mol": -35.7}], "the_first_cluster's_B3LYP-D4_atoms_Å": "W 0.000 0.000 0.000; N -2.302 0.241 -0.184; C -3.030 -0.597 0.775; C -2.151 -0.912 1.975; O -0.913 -0.587 1.860; O -2.608 -1.480 2.979; H -2.584 0.015 -1.148; H -2.530 1.234 -0.065; H -3.968 -0.135 1.118; H -3.288 -1.560 0.307; N -0.368 1.981 1.236; C -0.127 3.278 0.584; C -1.198 3.640 -0.441; O -0.870 4.406 -1.387; O -2.369 3.192 -0.263; H 0.268 1.895 2.041; H -1.298 1.995 1.662; H -0.122 4.094 1.329; H 0.856 3.268 0.099; O -0.223 -1.644 -0.637; O 1.603 -0.024 0.768; O 0.176 1.020 -1.448; O 2.545 2.297 -2.110; H 1.718 1.829 -1.857; H 2.295 3.247 -2.089; O -2.084 3.816 -3.794; H -1.641 4.114 -2.964; H -2.952 3.502 -3.465; O 1.129 1.677 3.879; H 0.362 1.665 4.472; H 1.387 0.728 3.783; O -3.357 0.158 -3.021; H -3.783 0.999 -2.753; H -2.500 0.457 -3.408; O 1.918 -0.919 3.349; H 1.829 -0.704 2.389; H 1.187 -1.546 3.535; O 1.704 4.979 -1.984; H 1.671 5.392 -2.860; H 0.756 4.796 -1.750; O 3.127 -3.520 0.997; H 2.143 -3.592 1.076; H 3.444 -4.433 1.051; O -3.415 2.777 2.268; H -3.870 1.924 2.216; H -3.103 2.947 1.350; O -4.175 2.740 -2.230; H -5.038 3.117 -2.004; H -3.568 2.972 -1.480; O 0.387 -3.649 1.178; H 0.146 -3.331 2.075; H 0.114 -2.931 0.559; O -0.233 -2.733 3.790; H -0.341 -3.373 4.509; H -1.112 -2.302 3.672; O -0.950 1.249 -3.909; H -1.294 2.172 -3.935; H -0.510 1.176 -3.027"}], "run_times": ["a search by a learned potential (OrbMol-v2, with a cheap continuum), with single points by B3LYP-D4 in C-PCM water in PySCF, 5 runs (3 to 21 atoms): 18 to 510 s each on 8 vCPUs (AMD EPYC, Intel Xeon).", "relaxation of the likeliest forms by B3LYP-D4 in C-PCM water, in PySCF, 7 runs (18 to 25 atoms): 188 to 1,026 s each on 8 vCPUs (AMD EPYC, Intel Xeon).", "a search by a learned potential (OrbMol-v2, with a cheap continuum), with single points and forces by B3LYP-D4 in C-PCM water in PySCF (21 atoms): 603 s on 8 vCPUs (AMD EPYC).", "a search by a learned potential (OrbMol-v2, with a cheap continuum and a closed-shell stand-in for the centre), with single points by B3LYP-D4 in C-PCM water in PySCF (21 atoms): 277 s on 8 vCPUs (AMD EPYC).", "a search by a learned potential (OrbMol-v2, with a cheap continuum and a closed-shell stand-in for the centre), with single points and forces by B3LYP-D4 in C-PCM water in PySCF (21 atoms): 836 s on 8 vCPUs (AMD EPYC).", "relaxation of the likeliest forms by B3LYP-D4 in C-PCM water, in PySCF, 3 runs (3 to 10 atoms): 17 to 198 s each on 4 vCPUs (AMD EPYC).", "vibrations by B3LYP-D4 in C-PCM water, in PySCF, 2 runs (3 to 10 atoms): 5 to 87 s each on 4 vCPUs (AMD EPYC).", "def2-TZVPD single points in PySCF, in four functionals in SMD water, and in ωB97M-V also in C-PCM and a vacuum, 12 runs (3 to 22 atoms): 11 to 1,529 s each on 4 vCPUs (AMD EPYC, Intel Xeon).", "vibrations by B3LYP-D4 in C-PCM water, in PySCF, 5 runs (15 to 25 atoms): 257 to 1,164 s each on 16 vCPUs (AMD EPYC, Intel Xeon).", "a search for forms with more bound waters by a learned potential (OrbMol-v2, with a cheap continuum), with single points by B3LYP-D4 in C-PCM water in PySCF, 2 runs (18 to 25 atoms): 50 to 90 s each on 8 vCPUs (AMD EPYC, Intel Xeon).", "a search of outer waters by a learned potential (OrbMol-v2, with a cheap continuum), 7 runs (46 to 58 atoms): 687 to 1,452 s each on 32 vCPUs (AMD EPYC, Intel Xeon).", "relaxation with outer waters by B3LYP-D4 in C-PCM water, in PySCF, 9 runs (46 to 54 atoms): 357 to 2,221 s each on 16 vCPUs (AMD EPYC, Intel Xeon).", "a search of outer waters by a learned potential (OrbMol-v2, with a cheap continuum), with a closed-shell stand-in for the centre, 4 runs (51 to 58 atoms): 1,126 to 1,706 s each on 32 vCPUs (AMD EPYC, Intel Xeon).", "def2-TZVPD single points in PySCF, in three functionals in SMD water, 5 runs (46 to 51 atoms): 569 to 1,170 s each on 16 vCPUs (AMD EPYC).", "def2-TZVPD single points in PySCF, in three functionals in SMD water, 2 runs (54 to 58 atoms): 966 to 972 s each on 32 vCPUs (AMD EPYC).", "vibrations with outer waters by B3LYP-D4 in C-PCM water, in PySCF, 8 runs (46 to 58 atoms): 1,447 to 3,467 s each on 32 vCPUs (AMD EPYC, Intel Xeon).", "a search by a learned potential (OrbMol-v2, with a cheap continuum), with single points and forces by B3LYP-D4 in C-PCM water in PySCF (28 atoms): 1,003 s on 16 vCPUs (AMD EPYC).", "a search by a learned potential (OrbMol-v2, with a cheap continuum and a closed-shell stand-in for the centre), with single points and forces by B3LYP-D4 in C-PCM water in PySCF (28 atoms): 1,016 s on 16 vCPUs (Intel Xeon).", "def2-TZVPD single points in PySCF, in four functionals in SMD water, and in ωB97M-V also in C-PCM and a vacuum, 2 runs (25 atoms): 1,271 to 1,329 s each on 8 vCPUs (Intel Xeon).", "relaxation with outer waters by B3LYP-D4 in C-PCM water, in PySCF, 2 runs (58 atoms): 936 to 1,573 s each on 32 vCPUs (AMD EPYC, Intel Xeon)."]}